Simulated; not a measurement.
{"formula": "ZnAl2O4", "space_group": "Fd-3m", "property": "the optical frequencies, with the atoms that move in each", "method": {"name": "lattice dynamics at Γ, starting from the crystal as relaxed in HSE06+D3", "program": "our DFT code", "run_in": "HSE06+D3", "as_run": ["Our DFT code calculated the vibrations at Γ by perturbation theory in HSE06+D3, for the relaxed crystal."], "in_general": "The harmonic frequencies at the zone centre of the primitive cell are calculated in the ground state's own method and magnetic order, for a metal or an insulator. They leave out the longitudinal shift, anharmonicity and the rest of the zone, so they can't show that a crystal is stable. Against 15 or more crystals' measurements, r²SCAN's and HSE06's highest frequency was typically 2 or 3% off, more if soft. Our DFT code gives the force constants, or VASP the forces on displaced atoms, from which our own scripts take them. The scripts impose the crystal's symmetry and the acoustic sum rule, and find the modes."}, "notes": ["Our DFT code calculated the vibrations at Γ by perturbation theory in HSE06+D3, for the relaxed crystal."], "structure": {"origin_choice": 2, "cell": {"a": 8.023}, "sites": [["Zn", "8a", 0.125, 0.125, 0.125], ["Al", "16d", 0.5, 0.5, 0.5], ["O", "32e", 0.2641, 0.2641, 0.2641]], "relaxed_in": "HSE06+D3", "starting_structure": "a measured one from the Crystallography Open Database"}, "values": {"lowest_optical_vibration_at_Γ_in_cm⁻¹": 200, "highest_vibration_at_Γ_without_the_longitudinal_shift_in_cm⁻¹": 805}, "notes_on_the_results": {"notes": ["Optical vibrations at Γ in cm⁻¹, each with the element that has the largest share of its kinetic energy: 200 (×3, 94% Zn), 225 (×3, 55% Zn), 261 (×3, 78% Al), 371 (×3, 100% O), 407 (×2, 99% Al), 432 (×2, 100% O), 487 (×3, 78% O), 499 (×3, 62% Al), 526 (×3, 95% O), 562 (×3, 49% O), 621 (×2, 99% O), 680 (×3, 59% O), 680 (×3, 99% O), 684 (99% Al), 793 (99% O), 805 (100% O). In a polar crystal these are the transverse frequencies.", "Each element's frequency in cm⁻¹, if one of its atoms moved in every primitive cell, all in step, with the other atoms held, as a root mean square over sites and directions: Zn 236, Al 467 and O 546. The root mean square of all the frequencies at Γ, with the three acoustic ones as zero, is 491 cm⁻¹."]}, "run_times": {"this_calculation": ["Our DFT code, HSE06+D3 DFPT Γ-point phonons with their ground state (14 atoms, 4×4×4 k-mesh): 99 s on 16 vCPUs (AMD EPYC)."]}}